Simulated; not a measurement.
{"formula": "CaMg(PO4)F", "space_group": "C2/c", "property": "infrared spectrum", "method": {"name": "r²SCAN, from the harmonic vibrations at Γ and the Born charges", "program": "dft", "known_error": "In our tests of r²SCAN on 200 measured infrared and Raman lines of 41 crystals, half of the frequencies were within 1.6% and nine in ten within 7%, soft ones worst, but no intensity was compared with a measurement."}, "notes": ["By symmetry, the optical modes are 9Ag + 12Bg, seen in Raman spectra alone; and 11Au + 13Bu, seen in infrared spectra alone.", "Only a few kinds of bond are examined in naming a mode's motion, so it may also stretch others.", "The lines are at their harmonic, transverse frequencies. Stability away from Γ wasn't calculated. Intensities are areas, averaged over directions and for a mole of the formula as it's written. A relative one has the largest as 100, and is null where symmetry forbids the line. Brackets give the direction of the field that is absorbed. Only the main shares of the kinetic energy are given.", "The remaining notes are on the crystal's structure and ground state.", "The gap in r²SCAN is typically 20 to 30% too narrow, by our tests."], "caution": "Some of these results are doubtful; see the notes after them.", "values": {"infrared_active_lines": 24, "strongest_line_cm-1": 997, "its_intensity_km_per_mol": 811, "total_intensity_km_per_mol": 4481, "highest_polar_longitudinal_frequency_cm-1": 1117, "lines": [{"frequency_cm-1": 37, "symmetry": "Bg", "relative_intensity": null, "raman_active": true, "kinetic_energy": "Ca 76%, O 19%"}, {"frequency_cm-1": 70, "symmetry": "Bu (⊥ b)", "relative_intensity": 21, "raman_active": false, "kinetic_energy": "Ca 73%"}, {"frequency_cm-1": 132, "symmetry": "Bg", "relative_intensity": null, "raman_active": true, "kinetic_energy": "F 47%, O 26%"}, {"frequency_cm-1": 144, "symmetry": "Ag", "relative_intensity": null, "raman_active": true, "kinetic_energy": "O 52%, Ca 23%, P 20%", "motion": "shifts PO₄ groups"}, {"frequency_cm-1": 159, "symmetry": "Au (∥ b)", "relative_intensity": 0, "raman_active": false, "kinetic_energy": "O 73%, Mg 16%", "motion": "turns PO₄ groups"}, {"frequency_cm-1": 167, "symmetry": "Bu (⊥ b)", "relative_intensity": 10, "raman_active": false, "kinetic_energy": "O 50%, Ca 25%"}, {"frequency_cm-1": 173, "symmetry": "Bg", "relative_intensity": null, "raman_active": true, "kinetic_energy": "O 64%, Ca 27%"}, {"frequency_cm-1": 198, "symmetry": "Bu (⊥ b)", "relative_intensity": 15, "raman_active": false, "kinetic_energy": "F 65%, O 18%"}, {"frequency_cm-1": 213, "symmetry": "Bg", "relative_intensity": null, "raman_active": true, "kinetic_energy": "O 49%, Ca 46%"}, {"frequency_cm-1": 241, "symmetry": "Bu (⊥ b)", "relative_intensity": 11, "raman_active": false, "kinetic_energy": "O 37%, Mg 30%, F 19%"}, {"frequency_cm-1": 246, "symmetry": "Bg", "relative_intensity": null, "raman_active": true, "kinetic_energy": "F 44%, O 29%, P 19%"}, {"frequency_cm-1": 261, "symmetry": "Bu (⊥ b)", "relative_intensity": 3, "raman_active": false, "kinetic_energy": "O 35%, Ca 24%, F 16%"}, {"frequency_cm-1": 269, "symmetry": "Bg", "relative_intensity": null, "raman_active": true, "kinetic_energy": "O 92%", "motion": "turns PO₄ groups"}, {"frequency_cm-1": 269, "symmetry": "Au (∥ b)", "relative_intensity": 0, "raman_active": false, "kinetic_energy": "O 31%, Ca 29%, Mg 27%"}, {"frequency_cm-1": 275, "symmetry": "Ag", "relative_intensity": null, "raman_active": true, "kinetic_energy": "O 64%, Ca 27%", "motion": "turns PO₄ groups"}, {"frequency_cm-1": 280, "symmetry": "Bg", "relative_intensity": null, "raman_active": true, "kinetic_energy": "O 49%, Ca 27%, P 22%", "motion": "shifts PO₄ groups"}, {"frequency_cm-1": 284, "symmetry": "Ag", "relative_intensity": null, "raman_active": true, "kinetic_energy": "O 51%, Ca 28%"}, {"frequency_cm-1": 286, "symmetry": "Bu (⊥ b)", "relative_intensity": 14, "raman_active": false, "kinetic_energy": "Mg 66%, Ca 15%"}, {"frequency_cm-1": 295, "symmetry": "Au (∥ b)", "relative_intensity": 42, "raman_active": false, "kinetic_energy": "Mg 54%, O 29%"}, {"frequency_cm-1": 308, "symmetry": "Bu (⊥ b)", "relative_intensity": 6, "raman_active": false, "kinetic_energy": "O 78%, Mg 16%", "motion": "turns PO₄ groups"}, {"frequency_cm-1": 318, "symmetry": "Au (∥ b)", "relative_intensity": 17, "raman_active": false, "kinetic_energy": "Mg 87%"}, {"frequency_cm-1": 320, "symmetry": "Bu (⊥ b)", "relative_intensity": 34, "raman_active": false, "kinetic_energy": "Mg 72%, O 24%"}, {"frequency_cm-1": 372, "symmetry": "Au (∥ b)", "relative_intensity": 22, "raman_active": false, "kinetic_energy": "F 46%, Ca 36%"}, {"frequency_cm-1": 383, "symmetry": "Ag", "relative_intensity": null, "raman_active": true, "kinetic_energy": "F 60%, O 23%, Ca 17%"}, {"frequency_cm-1": 421, "symmetry": "Ag", "relative_intensity": null, "raman_active": true, "kinetic_energy": "O 92%", "motion": "bends PO₄ groups"}, {"frequency_cm-1": 447, "symmetry": "Au (∥ b)", "relative_intensity": 5, "raman_active": false, "kinetic_energy": "O 89%", "motion": "bends PO₄ groups"}, {"frequency_cm-1": 455, "symmetry": "Ag", "relative_intensity": null, "raman_active": true, "kinetic_energy": "O 87%", "motion": "bends PO₄ groups"}, {"frequency_cm-1": 472, "symmetry": "Au (∥ b)", "relative_intensity": 2, "raman_active": false, "kinetic_energy": "O 95%", "motion": "bends PO₄ groups"}, {"frequency_cm-1": 515, "symmetry": "Bg", "relative_intensity": null, "raman_active": true, "kinetic_energy": "F 87%", "motion": "stretches Mg–F"}, {"frequency_cm-1": 550, "symmetry": "Bu (⊥ b)", "relative_intensity": 21, "raman_active": false, "kinetic_energy": "O 74%, P 24%", "motion": "bends PO₄ groups"}, {"frequency_cm-1": 569, "symmetry": "Au (∥ b)", "relative_intensity": 8, "raman_active": false, "kinetic_energy": "Mg 78%", "motion": "stretches Mg–F"}, {"frequency_cm-1": 582, "symmetry": "Bg", "relative_intensity": null, "raman_active": true, "kinetic_energy": "O 72%, P 17%", "motion": "bends PO₄ groups"}, {"frequency_cm-1": 584, "symmetry": "Bu (⊥ b)", "relative_intensity": 9, "raman_active": false, "kinetic_energy": "O 71%, P 25%", "motion": "bends PO₄ groups"}, {"frequency_cm-1": 585, "symmetry": "Au (∥ b)", "relative_intensity": 8, "raman_active": false, "kinetic_energy": "O 71%, P 24%", "motion": "bends PO₄ groups"}, {"frequency_cm-1": 599, "symmetry": "Bg", "relative_intensity": null, "raman_active": true, "kinetic_energy": "O 79%, P 20%", "motion": "bends PO₄ groups"}, {"frequency_cm-1": 601, "symmetry": "Ag", "relative_intensity": null, "raman_active": true, "kinetic_energy": "O 75%, P 23%", "motion": "bends PO₄ groups"}, {"frequency_cm-1": 655, "symmetry": "Bu (⊥ b)", "relative_intensity": 23, "raman_active": false, "kinetic_energy": "F 56%, Mg 43%", "motion": "stretches Mg–F"}, {"frequency_cm-1": 944, "symmetry": "Au (∥ b)", "relative_intensity": 6, "raman_active": false, "kinetic_energy": "O 97%", "motion": "stretches P–O symmetrically"}, {"frequency_cm-1": 948, "symmetry": "Ag", "relative_intensity": null, "raman_active": true, "kinetic_energy": "O 99%", "motion": "stretches P–O symmetrically"}, {"frequency_cm-1": 997, "symmetry": "Bu (⊥ b)", "relative_intensity": 100, "raman_active": false, "kinetic_energy": "O 56%, P 44%", "motion": "stretches P–O antisymmetrically"}, {"frequency_cm-1": 999, "symmetry": "Bg", "relative_intensity": null, "raman_active": true, "kinetic_energy": "O 57%, P 43%", "motion": "stretches P–O antisymmetrically"}, {"frequency_cm-1": 1017, "symmetry": "Ag", "relative_intensity": null, "raman_active": true, "kinetic_energy": "O 56%, P 43%", "motion": "stretches P–O antisymmetrically"}, {"frequency_cm-1": 1022, "symmetry": "Bu (⊥ b)", "relative_intensity": 85, "raman_active": false, "kinetic_energy": "O 60%, P 40%", "motion": "stretches P–O antisymmetrically"}, {"frequency_cm-1": 1028, "symmetry": "Au (∥ b)", "relative_intensity": 93, "raman_active": false, "kinetic_energy": "O 57%, P 43%", "motion": "stretches P–O antisymmetrically"}, {"frequency_cm-1": 1067, "symmetry": "Bg", "relative_intensity": null, "raman_active": true, "kinetic_energy": "O 56%, P 43%", "motion": "stretches P–O antisymmetrically"}]}, "structure": {"cell": {"a": 6.517, "b": 8.733, "c": 6.918, "beta": 112.48}, "sites": [["Ca", "4e", 0, 0.337, 0.25], ["Mg", "4a", 0, 0, 0], ["P", "4e", 0, 0.679, 0.25], ["O", "8f", 0.1083, 0.2197, 0.6312], ["O", "8f", 0.1707, 0.4279, 0.9097], ["F", "4e", 0, 0.0838, 0.25]], "relaxed_in": "r²SCAN", "starting_structure": "a calculated one from the Materials Project"}, "ground_state": {"method": "r²SCAN", "program": "dft", "energy_above_hull_meV_per_atom": 0, "magnetic_order": "none"}, "notes_on_the_results": {"notes": ["The second strongest line, at 1028 cm⁻¹, is 93% as strong as the strongest, so a small error could make them change places.", "The Born charges, as means over directions and each element's atoms, are 2.43 for Ca, 2.17 for Mg, 3.29 for P, −1.68 for O and −1.16 for F. A line's dipole needn't follow from the mean Born charges, since their principal values run from −2.46 to −1.22 for O."]}, "run_times": {"this_property": ["r²SCAN DFPT Γ-point phonons, permittivity and Born charges with their ground state (16 atoms, 48 k-points, further k-points of its own for the field's response): 22 s on 16 vCPUs (AMD EPYC)."]}}